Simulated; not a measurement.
{"formula": "KMgScCl6", "space_group": "P-31c", "property": "effective masses", "method": {"name": "r²SCAN+rVV10 without spin–orbit coupling or phonons, as the bare bands' conductivity masses, averaged over each edge's carriers at 300 K", "program": "The DFT code and BoltzTraP2 26.3.1"}, "notes": ["A carrier's mass is the harmonic mean over directions.", "The distance to the next band is the least at one k-point, among the states within 0.1 eV of the edge.", "A density-of-states mass gives the effective density of states at 300 K, and can lie under the conductivity mass where a band isn't parabolic.", "Values are capped at 50 mₑ. A heavier mass is only rough, and the interpolation's noise can make it far too light.", "The remaining notes are on the crystal's structure and ground state.", "The gap of a halide in r²SCAN+rVV10 is typically 25 to 35% too narrow, by our tests."], "caution": "Some of these results are doubtful; see the notes after them.", "values": {"electron_mass_mₑ": 47, "electron_masses_by_direction_mₑ": {"in the ab plane": 40, "along c": "over 50"}, "electron_density_of_states_mass_mₑ": 18, "effective_density_of_conduction_states_at_300_K_per_cm3": 2e+21, "conduction_bottom_at": "Γ", "distance_to_the_next_conduction_band_eV": 0.0, "hole_mass_mₑ": 6.0, "hole_masses_by_direction_mₑ": {"in the ab plane": 6.2, "along c": 5.8}, "hole_density_of_states_mass_mₑ": 9.8, "effective_density_of_valence_states_at_300_K_per_cm3": 7.7e+20, "valence_top_at": "M", "distance_to_the_next_valence_band_eV": 0.0}, "structure": {"cell": {"a": 6.478, "c": 13.387}, "sites": [["K", "2b", 0, 0, 0], ["Mg", "2c", "1/3", "2/3", 0.25], ["Sc", "2d", "2/3", "1/3", 0.25], ["Cl", "12i", 0.0008, 0.3717, 0.6435]], "relaxed_in": "r²SCAN+rVV10", "starting_structure": "a calculated one from the Alexandria database"}, "ground_state": {"method": "r²SCAN+rVV10", "program": "dft", "energy_above_hull_meV_per_atom": 0, "magnetic_order": "none"}, "notes_on_the_results": {"notes": ["Electrons, whose edge lies at Γ: 39.8 mₑ in the ab plane and 76 along c, with a harmonic mean of 47.2. Their density-of-states mass, with all bands and valleys, is 18.3 mₑ. At the edge's own wavevector, the next band lies 0.02 eV higher. Among the states within 0.1 eV of the edge, that vertical distance falls to zero."], "on_the_method": {"known_error": "We have no test on bands as narrow as its electrons' and holes', whose masses depend strongly on the functional, and whose real carriers often hop as small polarons."}}, "run_times": {"this_property": ["r²SCAN+rVV10 single point with band energies, 5 runs (18 atoms, 32 k-points): from 7 s (bands at 20 k-points) to 51 s (bands at 320 k-points) on 16 vCPUs, summing to 1.9 min.", "BoltzTraP2, band interpolation and Boltzmann transport (18 atoms, 17 bands, 232 irreducible k-points): 7 s on 4 vCPUs (Intel Xeon).", "Together these used 31 vCPU-minutes."]}}